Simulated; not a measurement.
{"material": "amorphous SiO₂/largely crystalline HfO₂ with an oxide layer of 75% Al and 25% B", "family": "dipole layers between amorphous silica and largely crystalline hafnia", "design": {"dopant": "Al", "codopant": "B", "share": 25}, "added_cations_1e14_per_cm2": {"Al": 5.44, "B": 1.81}, "method": "Learned potentials made this structure. NEP89 quenched the two films, and PET-MAD relaxed them, and then, with every mass set to 25 u, melted the middle of the stack at 5000 K, held it at 3200 K for 4.5 ps, cooled it to 1400 K in 9 ps and then to 100 K, and relaxed it. r²SCAN at 500 eV (PAW, Γ point, dipole correction) then relaxed it for up to 12 steps, towards 0.12 eV/Å. Atoms tagged 0 stayed where the potentials put them, and those tagged 2 moved as one body. The undoped stacks' and crystalline oxides' values were calculated beforehand in the DFT code, with the same PAW files. A threshold shift is the vacuum step of a blank, which is the same stack with a layer of HfO₂, less this stack's.", "check_against_measurements": "This method missed its check: for six elements, differences between mean shifts were 0.32 V off, where 0.25 was allowed and predicting no change gives 0.44. That supports a large change's direction, and not its size. The other quantities are unchecked. Measured with Al alone, in other stacks: +40 mV for each 10¹⁴/cm² (Suarez-Segovia et al., IEEE Electron Device Letters), and +0.12 V for 0.56 nm of its oxide (Zheng et al., IEEE Transactions on Electron Devices, 2022). No measured shift was compared for B.", "limits": "There is no silicon channel, gate metal or fixed charge, and the layer was put at the interface by hand. The potentials have no explicit long-range electrostatics. PET-MAD's energies favour large dipoles more than r²SCAN's do, so it probably exaggerates differences between layers. The slab's free faces can set its gap. The melt's height is fixed by an assumed volume for each oxide, which the added thickness mostly repeats.", "note": "This is one small glass. Its step scatters from glass to glass by 0.6 to 1.2 V, depending on the layer, so only the mean of many is a prediction. A state's shares are as the DFT code divides it among the atoms, and another division would give other shares.", "zero_of_the_shifts": "The blank only adds HfO₂ to HfO₂, which should shift nothing, yet its vacuum step lies 0.26 ± 0.05 V from that of the stack with no layer, for an unknown cause. So the zero of these shifts is unsure by about that much, and those from the blank were mostly more negative than the measured ones.", "threshold_shift_of_all_cells_V": {"mean": 0.13, "standard_error": 0.077, "cells": 128, "mean_from_the_stack_with_no_layer": 0.394}, "r2SCAN": {"vacuum_step_hafnia_less_silica_eV": -0.612, "slab_gap_eV": 4.261, "highest_filled_state_shares": {"O": 0.94, "Si": 0.0, "Hf": 0.06, "Al": 0.0, "B": 0.0}, "lowest_empty_state_shares": {"O": 0.39, "Si": 0.0, "Hf": 0.6, "Al": 0.0, "B": 0.0}, "threshold_shift_V": -0.354, "largest_force_left_eV_per_angstrom": 0.178, "dopants": {"Al": {"effective_coordination_number": 4.18, "oxygen_bond_angstrom": 1.8, "share_of_its_oxygens_on_Si": 0.45, "share_of_its_oxygens_on_Hf": 0.6}, "B": {"effective_coordination_number": 3.47, "oxygen_bond_angstrom": 1.424, "share_of_its_oxygens_on_Si": 0.14, "share_of_its_oxygens_on_Hf": 1.0}}, "Si_O_Si_bridges": 41, "oxygens_on_one_Si": 14, "O_O_bonds": 0}, "HSE06_on_that_structure": {"vacuum_step_hafnia_less_silica_eV": -0.694, "slab_gap_eV": 5.299}, "structure_from_the_learned_potentials": {"cell_angstrom": [10.5, 10.5, 28.0], "elements": "O Si Si Si O O O Si O O O O O O O Si O O Si Si O O Si O O Si O O Si O Si O Si O Si O O O Si O O O O O Si Si O O O Si O O O O Si O O Si O O O O O Si O Si O Si Si Si O O O O Hf O O O Hf Hf O Hf O Hf Hf O O Hf O O O O Hf O O O O Hf Hf O O O Hf O O Hf O O O O Hf O Hf Hf O O Hf Hf Hf O O O O O O O O O Hf O O Hf Hf Hf Hf O O O O Hf O O O O O Al B O O O O Al O Al O O Al O Al O Al B O O", "tags": "00010101100101010011101101110001011110000001000010010101011110101100010112121211111222221212111212222222112122211212121121221211112122121122211111111111111111111111", "positions_angstrom": [[7.743, 0.365, 5.352], [9.655, 6.299, 7.97], [7.18, 1.645, 6.227], [8.687, 6.838, 10.922], [1.966, 5.513, 5.554], [2.697, 3.93, 9.499], [10.245, 7.582, 7.185], [2.436, 9.228, 10.078], [2.296, 0.364, 10.672], [6.762, 8.245, 5.157], [7.498, 1.3, 7.805], [10.226, 0.075, 10.509], [8.402, 5.485, 7.32], [5.955, 9.033, 12.017], [0.429, 5.288, 7.892], [10.436, 9.242, 11.493], [3.124, 0.401, 6.578], [3.268, 7.054, 7.316], [0.25, 5.448, 12.685], [2.033, 3.601, 10.919], [7.111, 6.531, 10.862], [9.973, 4.476, 5.6], [5.599, 5.938, 10.9], [4.741, 6.746, 12.025], [5.882, 6.712, 7.145], [6.404, 9.298, 15.622], [9.106, 8.32, 11.472], [7.078, 10.211, 9.943], [1.796, 0.036, 7.448], [5.55, 1.588, 6.027], [4.544, 6.226, 7.903], [1.183, 8.453, 10.721], [3.195, 3.532, 7.994], [9.279, 6.754, 9.433], [7.12, 6.396, 15.909], [9.502, 4.937, 16.806], [10.383, 4.612, 14.022], [1.057, 1.199, 8.342], [6.973, 10.341, 8.354], [4.412, 6.795, 5.018], [4.245, 4.676, 7.52], [9.366, 8.758, 5.166], [4.045, 2.17, 8.103], [5.495, 4.421, 11.386], [7.913, 9.271, 5.746], [8.308, 4.665, 5.923], [7.144, 5.593, 5.119], [2.264, 9.379, 8.494], [0.842, 6.808, 13.336], [2.872, 6.86, 5.738], [5.365, 10.351, 7.996], [4.865, 6.26, 9.479], [7.734, 9.245, 7.395], [3.862, 8.693, 10.49], [6.051, 6.814, 5.533], [0.84, 2.514, 10.687], [7.751, 3.126, 5.897], [6.354, 10.496, 11.398], [7.951, 9.686, 15.386], [8.615, 0.409, 19.345], [5.722, 0.008, 14.651], [1.903, 3.441, 6.982], [9.414, 5.712, 11.817], [0.908, 4.65, 6.46], [1.417, 4.835, 11.712], [4.511, 8.33, 11.967], [0.64, 10.018, 6.477], [0.274, 8.526, 5.986], [4.538, 0.976, 7.145], [0.867, 1.08, 9.981], [1.712, 7.989, 5.348], [7.36, 0.752, 12.372], [2.381, 6.861, 15.438], [2.202, 5.846, 21.161], [9.284, 2.228, 19.079], [10.175, 2.351, 20.954], [1.121, 0.885, 19.234], [2.203, 9.347, 21.164], [1.809, 3.267, 17.711], [4.794, 5.652, 18.532], [2.762, 9.786, 18.49], [9.364, 9.101, 19.088], [6.953, 4.794, 15.462], [3.668, 9.346, 22.561], [6.333, 0.603, 21.459], [7.448, 2.354, 21.162], [4.92, 5.852, 20.977], [6.333, 7.601, 21.46], [3.21, 0.996, 13.827], [4.963, 0.6, 22.934], [0.712, 7.806, 19.33], [7.779, 4.103, 22.978], [5.432, 2.48, 18.466], [1.895, 4.296, 16.048], [10.348, 9.354, 17.426], [7.445, 9.352, 21.164], [5.684, 2.725, 13.803], [3.668, 2.345, 22.561], [8.925, 2.351, 22.542], [10.217, 7.601, 22.909], [7.777, 0.604, 22.977], [10.174, 5.85, 20.954], [3.667, 5.846, 22.559], [4.92, 9.351, 20.978], [5.529, 0.593, 19.19], [0.203, 5.982, 15.514], [2.52, 7.595, 22.978], [7.416, 2.462, 17.768], [2.52, 4.096, 22.977], [4.964, 7.597, 22.934], [1.088, 0.596, 21.442], [0.256, 8.1, 15.526], [1.691, 8.126, 17.427], [1.088, 4.096, 21.439], [7.779, 8.604, 17.631], [2.52, 0.596, 22.982], [1.75, 8.504, 14.114], [8.925, 5.85, 22.542], [8.539, 3.22, 16.312], [0.939, 4.14, 19.271], [10.219, 4.098, 22.91], [6.811, 6.343, 17.547], [10.216, 0.601, 22.91], [4.964, 4.1, 22.936], [6.146, 7.711, 19.268], [4.921, 2.353, 20.978], [10.215, 2.442, 17.305], [3.64, 7.4, 18.296], [4.749, 9.22, 18.786], [0.888, 6.299, 17.441], [2.203, 2.345, 21.164], [3.882, 0.544, 15.58], [1.088, 7.597, 21.44], [8.924, 9.35, 22.542], [9.96, 5.627, 18.85], [7.447, 5.851, 21.162], [8.79, 4.126, 19.309], [4.942, 2.367, 16.406], [7.778, 7.6, 22.976], [6.333, 4.102, 21.46], [10.173, 9.351, 20.954], [8.637, 6.94, 15.606], [6.032, 4.204, 19.304], [2.568, 9.51, 15.776], [3.196, 2.882, 11.887], [6.858, 1.347, 13.908], [7.346, 7.445, 18.379], [3.647, 3.811, 18.497], [3.431, 8.8, 13.047], [5.285, 9.636, 16.842], [0.508, 9.607, 12.949], [9.135, 8.665, 16.161], [2.582, 1.346, 17.375], [3.418, 1.071, 12.088], [4.631, 5.176, 16.554], [4.113, 4.561, 14.177], [5.379, 3.81, 15.318], [4.944, 0.808, 11.349], [3.22, 5.348, 15.486], [8.089, 2.096, 14.854], [4.664, 3.696, 12.711], [2.104, 0.502, 18.392], [6.193, 7.658, 15.339], [8.544, 7.132, 19.149]]}, "structure_after_r2SCAN": {"cell_angstrom": [10.5, 10.5, 28.0], "elements": "O Si Si Si O O O Si O O O O O O O Si O O Si Si O O Si O O Si O O Si O Si O Si O Si O O O Si O O O O O Si Si O O O Si O O O O Si O O Si O O O O O Si O Si O Si Si Si O O O O Hf O O O Hf Hf O Hf O Hf Hf O O Hf O O O O Hf O O O O Hf Hf O O O Hf O O Hf O O O O Hf O Hf Hf O O Hf Hf Hf O O O O O O O O O Hf O O Hf Hf Hf Hf O O O O Hf O O O O O Al B O O O O Al O Al O O Al O Al O Al B O O", "tags": "00010101100101010011101101110001011110000001000010010101011110101100010112121211111222221212111212222222112122211212121121221211112122121122211111111111111111111111", "positions_angstrom": [[7.743, 0.365, 5.352], [9.655, 6.299, 7.97], [7.18, 1.645, 6.227], [8.705, 6.814, 10.927], [1.966, 5.513, 5.554], [2.64, 3.964, 9.477], [10.245, 7.582, 7.185], [2.503, 9.208, 10.061], [2.346, 0.338, 10.647], [6.762, 8.245, 5.157], [7.498, 1.3, 7.805], [10.277, -0.001, 10.451], [8.402, 5.485, 7.32], [6.078, 9.072, 11.972], [0.429, 5.288, 7.892], [10.496, 9.197, 11.461], [3.124, 0.401, 6.578], [3.268, 7.054, 7.316], [0.2, 5.398, 12.731], [2.031, 3.565, 10.912], [7.124, 6.566, 10.854], [9.973, 4.476, 5.6], [5.605, 5.999, 10.863], [4.769, 6.84, 11.996], [5.882, 6.712, 7.145], [6.591, 9.541, 15.367], [9.172, 8.275, 11.475], [7.157, 10.162, 9.907], [1.796, 0.036, 7.448], [5.55, 1.588, 6.027], [4.544, 6.226, 7.903], [1.278, 8.405, 10.734], [3.195, 3.532, 7.994], [9.297, 6.73, 9.44], [7.322, 6.678, 15.629], [9.621, 5.326, 16.692], [10.233, 4.636, 14.12], [1.057, 1.199, 8.342], [6.973, 10.341, 8.354], [4.412, 6.795, 5.018], [4.245, 4.676, 7.52], [9.366, 8.758, 5.166], [4.045, 2.17, 8.103], [5.489, 4.463, 11.225], [7.913, 9.271, 5.746], [8.308, 4.665, 5.923], [7.144, 5.593, 5.119], [2.264, 9.379, 8.494], [0.854, 6.75, 13.347], [2.872, 6.86, 5.738], [5.365, 10.351, 7.996], [4.857, 6.334, 9.462], [7.734, 9.245, 7.395], [3.976, 8.718, 10.357], [6.051, 6.814, 5.533], [0.858, 2.459, 10.689], [7.751, 3.126, 5.897], [6.467, 10.532, 11.344], [8.127, 9.946, 15.058], [8.864, 0.867, 19.039], [5.863, 0.234, 14.417], [1.903, 3.441, 6.982], [9.395, 5.657, 11.819], [0.908, 4.65, 6.46], [1.371, 4.706, 11.816], [4.616, 8.433, 11.852], [0.64, 10.018, 6.477], [0.274, 8.526, 5.986], [4.538, 0.976, 7.145], [0.901, 1.039, 9.973], [1.712, 7.989, 5.348], [7.522, 0.831, 12.208], [2.681, 7.121, 15.137], [2.38, 6.222, 20.882], [9.6, 2.665, 18.705], [10.353, 2.727, 20.675], [1.313, 1.306, 18.915], [2.381, 9.722, 20.885], [2.054, 3.644, 17.452], [4.989, 5.966, 18.242], [2.98, 10.193, 18.24], [9.517, 9.534, 18.799], [7.194, 5.086, 15.136], [3.846, 9.721, 22.282], [6.511, 0.978, 21.18], [7.626, 2.729, 20.883], [5.098, 6.227, 20.698], [6.511, 7.976, 21.18], [3.336, 1.208, 13.735], [5.141, 0.975, 22.655], [0.89, 8.242, 19.059], [7.957, 4.478, 22.699], [5.918, 2.801, 18.102], [2.071, 4.633, 15.738], [10.489, 9.768, 17.139], [7.623, 9.728, 20.885], [5.894, 2.882, 13.601], [3.846, 2.721, 22.282], [9.103, 2.726, 22.263], [10.396, 7.976, 22.63], [7.955, 0.979, 22.698], [10.352, 6.225, 20.675], [3.845, 6.221, 22.28], [5.098, 9.727, 20.699], [5.83, 0.944, 18.882], [0.436, 6.22, 15.428], [2.698, 7.971, 22.698], [7.8, 2.897, 17.364], [2.698, 4.471, 22.698], [5.142, 7.973, 22.655], [1.267, 0.971, 21.163], [0.495, 8.304, 15.446], [1.897, 8.445, 17.29], [1.266, 4.471, 21.16], [7.949, 8.955, 17.325], [2.698, 0.971, 22.703], [1.944, 8.683, 14.029], [9.103, 6.225, 22.262], [8.981, 3.579, 15.743], [1.036, 4.376, 18.986], [10.397, 4.473, 22.631], [6.996, 6.682, 17.266], [10.394, 0.976, 22.631], [5.142, 4.475, 22.656], [6.352, 8.091, 18.985], [5.099, 2.728, 20.699], [10.528, 2.845, 16.882], [3.835, 7.767, 18.053], [4.949, 9.576, 18.557], [1.201, 6.55, 17.302], [2.381, 2.72, 20.884], [4.066, 0.793, 15.451], [1.266, 7.972, 21.16], [9.102, 9.726, 22.263], [10.072, 5.958, 18.62], [7.625, 6.227, 20.883], [8.954, 4.468, 19.158], [5.207, 2.657, 16.181], [7.956, 7.976, 22.697], [6.511, 4.477, 21.181], [10.352, 9.726, 20.675], [8.829, 7.246, 15.335], [6.242, 4.564, 19.004], [2.73, 9.759, 15.592], [3.269, 2.856, 11.759], [7.042, 1.499, 13.72], [7.524, 7.798, 18.092], [3.814, 4.276, 18.206], [3.516, 9.116, 12.81], [5.476, 9.902, 16.596], [0.548, 9.628, 12.898], [9.32, 8.967, 15.905], [2.793, 1.713, 17.07], [3.517, 1.032, 12.01], [4.892, 5.464, 16.232], [4.274, 4.679, 13.936], [5.636, 4.069, 15.053], [5.052, 0.83, 11.269], [3.467, 5.593, 15.192], [8.306, 2.26, 14.578], [4.732, 3.683, 12.547], [2.308, 0.895, 18.102], [6.364, 7.919, 15.052], [8.726, 7.513, 18.865]]}, "run_times": ["melt and quench of 2 cells with the learned potential PET-MAD, 64 runs (164 atoms): 2,180 to 7,327 s each on 4 vCPUs (AMD EPYC, Intel Xeon).", "r²SCAN relaxation, 128 runs (164 atoms): 112 to 1,046 s each on 16 vCPUs (AMD EPYC, Intel Xeon).", "HSE06 single point, 4 runs (164 atoms): 366 to 703 s each on 16 vCPUs (AMD EPYC)."]}